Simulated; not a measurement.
{"formula": "Ba2Pd5As4", "space_group": "Fmmm", "property": "relaxed structure and formation energy", "method": {"name": "r²SCAN", "program": "dft", "known_error": "On compounds other than oxides and halides in our tests, it missed measured formation enthalpies by 0.06 eV per atom and volumes by 1.6% on average. Its competing phases and elements may have used any of our builds. Put on one zero, their energies agreed within 0.13 meV per atom in nine of ten, but about one magnetic run in fifty ended in another state."}, "notes": ["A learned potential took the relaxation's first steps, and DFT finished it. No distortion of lower symmetry was looked for, except any that an order of spins or orbitals brings, so the crystal may be unstable against one.", "The hull is built from a list of measured and predicted phases of these elements, in the same method. Most of those were relaxed by a learned potential and then loosely by DFT, which in a few left the potential's cell as it was.", "In our tests the cohesive energies of 22 transition metals missed by 0.4 eV per atom on average, and a compound carries its elements' errors in proportion.", "The states at the Fermi level are averaged over about 0.1 eV.", "A label such as Pd1 counts that element's sites, in the structure's order.", "The formation energy is relative to bcc Ba, fcc Pd (ferromagnetic in r²SCAN, unlike the real metal; the moments lower that metal by about 10 meV per Pd atom) and black As (not its usual form).", "Our list of phases has no other structure of this formula, so none was compared."], "values": {"formation_energy_eV_per_atom": -0.747, "energy_above_hull_meV_per_atom": 64, "cohesive_energy_eV_per_atom": 4.02, "band_gap_eV": 0.0, "states_at_fermi_level_per_eV_per_atom": 0.38, "unenhanced_sommerfeld_coefficient_mJ_per_K2_per_mol_of_atoms": 0.91, "density_g_per_cm3": 7.71, "volume_Å3_per_atom": 21.68, "magnetic_order": "none", "dimensions_of_bonding": 3, "is_polar": false, "nearest_neighbours_Å": {"Pd–As": 2.5, "Ba–Pd": 3.5}, "neighbours": {"Ba": "10 Pd (4 at 3.50, 2 at 3.66 and 4 at 3.77 Å), 8 As (4 at 3.52, 2 at 3.72 and 2 at 3.79 Å) and 3 Ba (1 at 4.08 and 2 at 4.26 Å)", "Pd1": "4 As at 2.50 Å, 4 Pd at 3.17 Å and 4 Ba at 3.66 Å", "Pd2": "4 As at 2.53 Å, 6 Pd (2 at 3.03, 2 at 3.17 and 2 at 3.54 Å) and 4 Ba at 3.77 Å", "Pd3": "4 As at 2.54 Å, 2 Pd at 3.03 Å and 4 Ba at 3.50 Å", "As": "5 Pd (1 at 2.50, 2 at 2.53 and 2 at 2.54 Å) and 4 Ba (2 at 3.52, 1 at 3.72 and 1 at 3.79 Å)"}, "lowest_mixture_of_other_formulas": [{"formula": "BaPd5As3", "space_group": "Cmcm", "share_of_atoms": 0.409, "formation_energy_eV_per_atom": -0.675, "structure_is_from": "Alexandria"}, {"formula": "BaPd2As2", "space_group": "I4/mmm", "share_of_atoms": 0.341, "formation_energy_eV_per_atom": -0.852, "structure_is_from": "the Materials Project"}, {"formula": "Ba3Pd4As4", "space_group": "Pmmm", "share_of_atoms": 0.25, "formation_energy_eV_per_atom": -0.976, "structure_is_by_analogy": true}], "energy_above_that_mixture_meV_per_atom": 64}, "structure": {"cell": {"a": 6.066, "b": 11.115, "c": 14.145}, "sites": [["Ba", "8i", 0, 0, 0.3558], ["Pd", "4a", 0, 0, 0], ["Pd", "8e", 0.25, 0.25, 0], ["Pd", "8f", 0.25, 0.25, 0.25], ["As", "16m", 0, 0.1596, 0.1246]], "relaxed_in": "r²SCAN", "before_relaxation": {"source": "a calculated one from the Alexandria database", "space_group": "Fmmm", "cell": {"a": 6.098, "b": 11.074, "c": 14.461}, "sites": [["Ba", "8i", 0, 0, 0.3574], ["Pd", "4a", 0, 0, 0], ["Pd", "8e", 0.25, 0.25, 0], ["Pd", "8f", 0.25, 0.25, 0.25], ["As", "16m", 0, 0.1606, 0.1243]]}}, "notes_on_the_results": {"notes": ["Through its 8 As, Ba shares faces with 2 Ba and 4 Pd, edges with 8 Ba and 7 Pd, and corners with 14 Pd. Through its 4 As, Pd1 shares edges with 6 Ba and 4 Pd, and corners with 4 Ba and 8 Pd (Pd–As–Pd 141°). Through its 4 As, Pd2 shares edges with 4 Ba and 6 Pd, and corners with 8 Ba and 4 Pd (Pd–As–Pd 133°). Through its 4 As, Pd3 shares faces with 4 Ba, edges with 4 Pd, and corners with 4 Ba and 8 Pd (Pd–As–Pd 133 to 141°).", "No lower state came from starting with parallel or opposed spins."]}, "run_times": {"relaxation_and_ground_state": ["The learned potential PET-MAD, first guess at the structure, which DFT may not use (11 atoms): 14 s on 4 vCPUs (Intel Xeon).", "r²SCAN single point, 7 runs (11 atoms): from 12 s (160 k-points, light settings) to 39 s (160 k-points, spin-polarised, light settings) on 4 vCPUs (AMD EPYC), summing to 2.4 min.", "r²SCAN single point, 5 runs: from 15 s (11 atoms, 8×8×8 k-mesh) to 46 s (22 atoms, 96 k-points, spin-polarised, light settings) on 16 vCPUs (AMD EPYC), summing to 2.1 min.", "r²SCAN relaxation (11 atoms, 192 k-points, 5 steps): 11 s on 16 vCPUs (AMD EPYC).", "r²SCAN single point with band energies (11 atoms, 240 k-points, bands at 160 k-points): 22 s on 16 vCPUs (AMD EPYC).", "Together these used 53 vCPU-minutes."]}}